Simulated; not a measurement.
{"formula": "Cu2SnTe4", "space_group": "I-42m", "property": "band gap", "method": {"name": "HSE06, without phonons or spin–orbit coupling", "program": "dft", "known_error": "In our tests HSE06 closed several narrow gaps, of up to 0.3 eV, and an optical one of 0.75 eV. A zero can also be false where the real crystal has a lower symmetry."}, "notes": ["The calculation keeps the crystal's symmetry, so it could miss a gap that needs orbitals or charges to order, or atoms to pair."], "values": {"band_gap_eV": 0.0, "band_gap_with_spin_orbit_eV": null}, "structure": {"cell": {"a": 5.975, "c": 11.191}, "sites": [["Cu", "4d", 0, 0.5, 0.25], ["Sn", "2a", 0, 0, 0], ["Te", "8i", 0.2162, 0.2162, 0.372]], "relaxed_in": "r²SCAN+rVV10", "starting_structure": "a calculated one from the Alexandria database"}, "ground_state": {"method": "r²SCAN+rVV10", "program": "dft", "energy_above_hull_meV_per_atom": 57, "band_gap_eV": 0.0, "band_gap_with_spin_orbit_eV": 0.0, "magnetic_order": "none"}, "notes_on_the_results": {"notes": ["HSE06 with spin–orbit coupling wasn't run, since so plain a metal would have no gap with it either."]}, "run_times": {"this_property": ["HSE06 single point with band energies (7 atoms, 75 k-points, bands at 5 k-points): 28 s on 16 vCPUs (AMD EPYC).", "HSE06 single point (7 atoms, 75 k-points): 15 s on 16 vCPUs (AMD EPYC).", "Together these used 11 vCPU-minutes."]}}